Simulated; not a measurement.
{"formula": "CrH", "space_group": "P6_3/mmc", "property": "the thermal expansion, the Grüneisen parameter, and the volume and bulk modulus when warm", "method": {"name": "quasi-harmonic phonons, starting from the crystal as relaxed in r²SCAN", "program": "dft", "settings": {"functional": "PBEsol", "axes": false}, "run_in": "PBEsol", "in_general": "Phonons at a few wavevectors are calculated with the crystal pulled and pushed, after relaxing it in the chosen functional. Grüneisen's relation gives the expansion, at the volume of 0 K. Further anharmonicity and magnetic disorder are left out. For 50 simple crystals at 300 K, PBEsol and r²SCAN were typically 5–10% off measurement, and one time in ten a quarter off (Adachi, 2009; Corruccini and Gniewek, 1961; others). The DFT code gives the forces and stresses. Our own scripts take the compliance and the phonons by finite differences, and sum over the modes. Learned potentials, on structures that they relaxed, usually guide the choice of wavevectors and swelling."}, "values": {"mean_linear_thermal_expansion_at_300_K_by_PBEsol_in_10⁻⁶/K": null, "mean_linear_thermal_expansion_from_300_to_1000_K_by_PBEsol_in_10⁻⁶/K": null, "mean_Grüneisen_parameter_at_300_K_by_PBEsol": null, "thermal_pressure_coefficient_at_300_K_by_PBEsol_in_MPa/K": null, "Reuss_bulk_modulus_at_300_K_by_PBEsol_in_GPa": null, "heat_capacity_at_constant_pressure_at_300_K_by_PBEsol_in_J/(K·mol_of_atoms)": null, "volume_at_300_K_with_vibrations_by_PBEsol_in_Å³_per_atom": null, "mean_linear_thermal_expansion_at_300_K_in_the_full_quasi-harmonic_approximation_by_PBEsol_in_10⁻⁶/K": null, "share_of_the_positive_part_of_the_expansion_at_300_K_that_modes_with_a_negative_Grüneisen_parameter_cancel_by_PBEsol_in_%": null}, "structure": {"cell": {"a": 2.814, "c": 4.538}, "sites": [["Cr", "2c", "1/3", "2/3", 0.25], ["H", "2a", 0, 0, 0]], "relaxed_in": "r²SCAN", "starting_structure": "a calculated one from the Alexandria database"}, "notes_on_the_results": {"notes": ["Thermal expansion, quasi-harmonic to first order, in the DFT code with PBEsol, after relaxing the crystal again in that method, to 6.51 Å³ per atom (16% less than in r²SCAN). There it has lost its moments, so it is in another electronic state. The expansion isn't settled, since that state's volume is 16% smaller than the ground state's, so its expansion would be another crystal's.", "Structure in PBEsol: {\"group\": \"P6_3/mmc\", \"cell\": {\"a\": 2.644, \"c\": 4.298}, \"sites\": [[\"Cr\", \"2c\", \"1/3\", \"2/3\", 0.25], [\"H\", \"2a\", 0, 0, 0]]} Neighbours: Cr has 6 H at 1.87 Å and 12 Cr at 2.64 Å [distorted CrH₆ trigonal prism]. H has 6 Cr at 1.87 Å."]}, "run_times": {"this_calculation": ["PBEsol single point, 3 runs (8 atoms): from 3 s (144 k-points, spin-polarised) to 7 s (1,664 k-points, spin-polarised) on 4 vCPUs (AMD EPYC), summing to 15 s.", "PBEsol relaxation, 2 runs (8 atoms): 5 s (672 k-points, 5 steps) and 6 s (600 k-points, 7 steps) on 4 vCPUs (AMD EPYC).", "PBEsol relaxation (8 atoms, 1,664 k-points, 5 steps): 9 s on 16 vCPUs (AMD EPYC).", "Together these used 4.1 vCPU-minutes."]}}